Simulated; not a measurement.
{"step": "Ta(CH3NCH2)* → Ta* + CH3NCH2*", "face": "ε-TaN(10-11)", "about": "Part of a network of reactions for the thermal atomic layer deposition of TaN on itself. The slab was cut from the crystal at rev-vdW-DF2's lattice (a = 5.210, c = 2.913 Å), and is 9.2 Å thick, with its lowest 58% of atoms held and N outermost. In rev-vdW-DF2 it had the lowest surface energy of 12 endings with the film's own formula, of 4 low-index faces that aren't polar, each in its smallest cell. In rev-vdW-DF2's tests of this slab with Cl, CO and an adatom, a finer k-mesh than the energies' moved an energy of adsorption by up to 0.02 eV (0.7%), a wider cell (where the site was the same) by 0.006 eV (0.3%), and more held layers by 0.03 eV (1.1%), where the percentages are of those energies' mean size. Vibrations are taken on a rigid slab, so by the reduced mass the stretch of a bond to one of its N, other than H's, can be a quarter or more too low. The film is taken to be this form of the crystal, though it may grow in another, or be amorphous.", "method": "Plane-wave PAW DFT in our DFT code. rev-vdW-DF2 made the structures and vibrations, from starts that learned potentials proposed, and r²SCAN+rVV10, optB88-vdW and RPBE are single points on those structures. optB88-vdW is close kin to rev-vdW-DF2, so their agreement shows little, and RPBE has no dispersion, so it binds large fragments too weakly. A star marks what is adsorbed. Each fragment is alone in its cell on a clean face, where a film that grows is crowded and rough. Energies are electronic, with no zero-point energy unless they say so. The slab is Ta48N48, with its lowest 56 atoms held, in a cell of 1.12 nm² by 27.5 Å, with a dipole correction. Its k-mesh is 2×2 shifted for structures and 3×3 shifted for energies, which are extrapolated from a Gaussian smearing of 0.2 eV. Each energy had a search for lower electronic states. rev-vdW-DF2's also tested for a magnet, and the other methods have spin only where it found one. Wavenumbers are with the slab held still, so by the reduced mass the stretch of a bond to one of its atoms is too low, by up to about half where that atom is much the lighter. Reactants and products are each at their lowest found, and apart, from runs that aren't among those timed here. Atoms count as bonded within 1.22 times the sum of their covalent radii plus 0.1 Å, and hollows of different stacking aren't told apart.", "search": "The learned potential PET-MAD began 18 scans and 40 guesses with the bonds half made, and refined the lowest, which it also tried at 24 other places. Another learned potential climbed from 32 copies of the lowest tops. DFT tried 2 of the lowest paths, and a lower one may exist. Moves between sites and conformers are taken to be faster than the step. One calculator jumped between all these structures, which is the likely cause of any warning on its trajectory's energy.", "known_errors": ["Against 15 barriers of small molecules on Ru, Rh, Ir and NiAl, derived from measurements (three are those of functionals that match molecular beams, one of them RPBE), the mean absolute error was 0.41 eV (46% of the mean size) in rev-vdW-DF2, 0.50 (55%) in r²SCAN+rVV10, 0.35 (39%) in optB88-vdW and 0.16 (18%) in RPBE. On average rev-vdW-DF2 put the 7 from the gas 0.56 eV (77%) too low, the 5 splittings on the surface 0.29 eV (31%) too low and the 3 recombinations 0.28 eV (22%) too high. In rev-vdW-DF2, 29 differences between them of over 0.2 eV (0.87 on average) were 58% off, and 86% had the right sign. So rev-vdW-DF2 missed our pass mark (0.2 eV and 25%, with differences under 50% off and 85% right in sign). RPBE met it. Trends between faces are barely tested. No measured case had a halogen, a precursor or a large ligand, or was on Mo or a silicide.", "In all 26 whole reactions that were checked against tabulated enthalpies (of metal halides, carbonyls and RuO₄), all four methods put the way from the gaseous precursor to the film too far uphill, by a mean 1.6 to 1.9 eV a molecule (47% to 57% of the mean size). Their spread doesn't show this error, and how it's shared among the steps is unknown.", "A random 162 steps were searched again on PET-MAD alone, about three times as hard and from another seed. In rev-vdW-DF2 its top was over 0.1 eV lower (about 14% of a typical barrier) in 24, and that much higher in 11. Only 10 of the lower ones were converged saddles that lead to the products, and those were at most 0.5 eV lower.", "As a test of the program alone, VASP made r²SCAN+rVV10 single points on the same structures for 1099 steps of smaller fragments without spin. Its barriers differed from our DFT code's by a mean 0.004 eV (0.6% of their mean size), and by at most 0.03."], "outcome": "The top is a saddle that was converged on DFT's forces, with a negative curvature along its mode. DFT relaxations from its two sides gave the structures before and after it. Those could stop at 0.05 eV/Å, so either may be a shelf and no true minimum.", "top_above_the_reactants_eV": {"rev-vdW-DF2": 1.43, "r²SCAN+rVV10": 1.54, "optB88-vdW": 1.37, "RPBE": 1.61, "range": "0.24 eV, 16% of their mean size (0.17 eV without RPBE)"}, "reaction_energy_eV": {"rev-vdW-DF2": 0.3, "r²SCAN+rVV10": 0.35, "optB88-vdW": 0.29, "RPBE": 0.73, "range": "0.44 eV, 105% of their mean size (0.06 eV without RPBE)", "signs": "agree"}, "rates": {"about": "By transition-state theory, at kT/h over the highest in free energy of the top and the two sides, with no tunnelling, diffusion or count of equivalent paths. Where two fragments meet, a constant is per site, and is to be multiplied by both coverages. The adsorbate's atoms vibrate harmonically on a rigid slab, with imaginary modes and those under 50 cm⁻¹ raised to that, which understates the entropy of what is loosely bound.", "°C": [200, 300, 400], "forward": {"rev-vdW-DF2_zero_point_change_to_the_top_eV": -0.03, "rev-vdW-DF2_prefactor_over_the_top_at_300_°C_per_s": "4.8e+12", "log10_rate_constant_per_s": {"rev-vdW-DF2": [-2.2, 0.4, 2.2], "r²SCAN+rVV10": [-3.5, -0.6, 1.4], "optB88-vdW": [-1.6, 0.9, 2.7], "RPBE": [-4.2, -1.2, 0.9], "range": [2.6, 2.1, 1.8], "range_without_RPBE": [1.9, 1.5, 1.3]}}, "backward": {"rev-vdW-DF2_zero_point_change_to_the_top_eV": -0.04, "rev-vdW-DF2_prefactor_over_the_top_at_300_°C_per_s": "1.2e+13", "log10_rate_constant_per_s": {"rev-vdW-DF2": [1.5, 3.6, 5.0], "r²SCAN+rVV10": [0.8, 2.9, 4.5], "optB88-vdW": [2.0, 3.9, 5.3], "RPBE": [4.0, 5.6, 6.8], "range": [3.2, 2.7, 2.3], "range_without_RPBE": [1.2, 1.0, 0.8]}}}, "in_rev-vdW-DF2": {"apart": {"Ta(CH3NCH2)*": "Ta to 2 N and 4 Ta; C to 1 Ta", "Ta*": "Ta to 2 N and 4 Ta", "CH3NCH2*": "C to 2 Ta; N to 2 Ta"}, "along_the_path": {"before": {"eV_against_the_top_on_the_structures_mesh": -0.76, "parting_Ta1–N5_Å": 2.01, "bonded": "Ta to 2 N and 5 Ta; C to 1 Ta"}, "top": {"eV_against_the_top_on_the_structures_mesh": 0.0, "parting_Ta1–N5_Å": 3.02, "bonded": "Ta to 2 N and 5 Ta; C to 2 Ta; N to 1 Ta"}, "after": {"eV_against_the_top_on_the_structures_mesh": -0.23, "parting_Ta1–N5_Å": 3.94, "bonded": "Ta to 2 N and 4 Ta; C to 2 Ta; N to 1 Ta"}}, "at_the_top": {"bonds_to_the_slab_Å": {"Ta1–N(s)": [2.0, 2.01], "Ta1–Ta(s)": [2.63, 3.04, 3.1, 3.35, 3.61], "C2–Ta(s)": [2.44, 2.52], "N5–Ta(s)": [2.03]}, "own_bonds_Å": {"C2–H3": 1.1, "C2–H4": 1.11, "C2–N5": 1.46, "N5–C6": 1.46, "C6–H7": 1.1, "C6–H8": 1.1, "C6–H9": 1.11}, "bader_charge_e": 0.07, "bader_charges_e": {"Ta1": 1.0, "C2": -0.12, "H3": 0.03, "H4": -0.04, "N5": -1.16, "C6": 0.34, "H7": 0.02, "H8": -0.02, "H9": 0.01}, "work_function_eV": {"clean": 4.28, "with_it": 3.74}, "d_band_centre_of_the_bonded_atoms_when_clean_eV": 0.92, "largest_move_of_a_slab_atom_Å": 0.26, "wavenumbers_cm-1": "111i 74 101 127 136 174 198 239 246 360 506 633 854 1029 1077 1120 1154 1165 1384 1403 1428 1447 2776 2880 2922 2961 2994", "structure_Å": "Ta1 0.00 0.00 0.88; C2 -3.65 0.83 1.24; H3 -4.54 1.26 1.72; H4 -3.54 -0.23 1.55; N5 -2.46 1.62 1.54; C6 -2.36 2.25 2.85; H7 -1.49 2.93 2.85; H8 -2.24 1.50 3.66; H9 -3.27 2.84 3.08; Ta(s) -1.31 -0.21 -1.38; Ta(s) 0.58 2.40 -0.88; Ta(s) 0.62 -2.81 -0.85; N(s) 0.71 0.36 -0.97; Ta(s) -2.53 2.25 -0.39; Ta(s) 2.78 -0.23 -0.47; N(s) -0.86 -1.68 0.21; Ta(s) -4.74 -0.18 -0.79"}}, "run_times": ["a search for a fragment's poses with the learned potential PET-MAD (105 atoms): 450 s on 16 vCPUs (AMD EPYC).", "a search for a step's saddles with the learned potential PET-MAD (105 atoms): 1,509 s on 16 vCPUs (Intel Xeon).", "rev-vdW-DF2 search for a saddle and its ends in our DFT code, with the learned potential PET-MAD choosing the steps, 2 runs (105 atoms): 933 to 1,079 s each on 16 vCPUs (AMD EPYC).", "rev-vdW-DF2 relaxation of a slab in our DFT code (96 atoms): 72 s on 16 vCPUs (AMD EPYC).", "rev-vdW-DF2 single point on a slab in our DFT code, with a search for lower electronic states, 3 runs (96 to 105 atoms): 88 to 1,280 s each on 16 vCPUs (AMD EPYC, Intel Xeon).", "r²SCAN+rVV10 single point on a slab in our DFT code, with a search for lower electronic states, 2 runs (96 to 105 atoms): 280 to 316 s each on 16 vCPUs (AMD EPYC).", "optB88-vdW single point on a slab in our DFT code, with a search for lower electronic states, 2 runs (96 to 105 atoms): 118 to 127 s each on 16 vCPUs (AMD EPYC, Intel Xeon).", "RPBE single point on a slab in our DFT code, with a search for lower electronic states, 2 runs (96 to 105 atoms): 103 to 325 s each on 16 vCPUs (Intel Xeon).", "searches for saddles and their ends with a learned potential, and not DFT (105 atoms): 16 s on one shared H100.", "rev-vdW-DF2 force constants of an adsorbate by finite differences in our DFT code, 2 runs (105 atoms): 765 to 809 s each on 16 vCPUs (AMD EPYC)."]}